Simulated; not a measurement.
{"formula": "CoGa2", "space_group": "Fddd", "property": "magnetic ground state among collinear orders", "method": {"name": "r²SCAN", "program": "dft", "known_error": "On metals of V to Ni other than oxides and halides in our tests, it told rightly whether a magnet has a net moment or is an antiferromagnet in 82 of 96, made strong magnets' net moments 14% too large on average, and gave moments to 13 of 22 that have no magnetic order. Its competing phases and elements may have used any of our builds. Put on one zero, their energies agreed within 0.13 meV per atom in nine of ten, but about one magnetic run in fifty ended in another state."}, "notes": ["r²SCAN puts the magnetic metals Cr, Fe and Co too low in energy beside many of their compounds, so one that has been made can seem unstable, most of all where that element is among its competing phases."], "structure": {"origin_choice": 2, "cell": {"a": 4.725, "b": 8.795, "c": 16.207}, "sites": [["Co", "16g", 0.125, 0.125, 0.2553], ["Ga", "16f", 0.125, 0.2767, 0.125], ["Ga", "16g", 0.125, 0.125, 0.5238]], "relaxed_in": "r²SCAN", "starting_structure": "a calculated one from the Open Quantum Materials Database"}, "values": {"magnetic_order": "none", "kind_of_order_is_decided_in_this_method": true, "net_moment_μB_per_formula_unit": 0.0}, "ground_state": {"method": "r²SCAN", "program": "dft", "energy_above_hull_meV_per_atom": 63}, "notes_on_the_results": {"notes": ["The crystal lies 63 meV per atom above another structure of this formula, one built by analogy with a form of CoZnGa, in space group P4/mmm.", "No lower state came from starting with parallel or opposed spins."]}}